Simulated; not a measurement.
{"formula": "Ce2OSBr2", "space_group": "Pmc2_1", "property": "one free layer's structure and bands, and the energy to peel it off the crystal", "method": {"name": "r²SCAN+rVV10, with HSE06 for the gap that is marked so", "program": "dft", "known_error": "Layers with moments or a Hubbard U are all but untested against measurement, and in our tests of r²SCAN+rVV10 on others its exfoliation energies lay within the wide scatter of measurements for three crystals and 35% under the one measurement for a fourth, the gaps of 11 monolayers were on average a fifth narrower than tunnelling spectra give on a substrate (which itself narrows them), and the ionisation energies of three dichalcogenides were within 0.15 eV of the usual values on a substrate, so that with the narrow gaps their affinities came out 0.4 to 0.6 eV too large, while wide-gap BN's ionisation energy was 1.5 eV too small. Those tests were all without HSE06."}, "notes": ["The gap is called direct or indirect in the zone of the layer's magnetic cell.", "The f electrons may fill other orbitals in each run in HSE06, which isn't checked, so those gaps are less sure.", "The layer's values leave out spin–orbit coupling.", "The free layer keeps the order of spins that it has within the crystal, and no other was tried.", "The shortest contact between the crystal's layers is Br–Br.", "The layer was relaxed with about 14 Å of vacuum between its images, keeping its symmetry, and wasn't tested for distortions or unstable vibrations. Its cell is converged to about 0.3% by its stress, with any steps made between relaxations in fixed cells.", "The space group and the ground state are the bulk crystal's, as are the sizes of the errors in the later notes, though their warnings about the method hold for the layer too.", "The remaining notes are on the crystal's structure and ground state.", "r²SCAN leaves the 4f electron of trivalent Ce at the Fermi level, which can make an insulator a metal. A partly filled 4f shell has several states in r²SCAN, and a calculation can end in one that is up to 0.1 eV per atom above the lowest.", "Beside the open 4f shell of trivalent Ce, Eu or Yb, the gap in r²SCAN+rVV10 usually opens at the 4f levels, and was 4 to 8 times too narrow in our tests on five oxides.", "r²SCAN+rVV10 can choose the wrong magnetic order, or give one to a crystal that really has none."], "caution": "Some of these results are doubtful; see the notes after them.", "values": {"exfoliation_energy_meV_per_Å2": 13.8, "exfoliation_energy_meV_per_atom": 34, "layer_band_gap_eV": 0.39, "layer_gap_is_direct": null, "layer_least_direct_gap_eV": 0.39, "layer_least_direct_gap_at": "Γ", "layer_band_gap_hse06_eV": 2.57, "layer_ionisation_energy_eV": 5.13, "layer_electron_affinity_eV": 4.75, "layer_magnetic_order": "antiferromagnetic", "layer_thickness_between_outermost_nuclei_Å": 8.64, "layer_strain_when_freed_percent": {"least": -0.2, "greatest": -0.1}, "layer_spacing_in_the_crystal_Å": 10.58, "shortest_contact_between_layers_Å": 3.84}, "structure": {"free_layer": {"layer_group_in_its_standard_setting": "pm2_1b", "cell": {"a": 7.214, "b": 8.162, "gamma": 90.0}, "columns": ["element", "x", "y", "height_Å", "moment_within_its_sphere_μB"], "atoms": [["Ce", 0.594, 0.25, -2.493, 0.94], ["Ce", 0.594, 0.75, -2.493, -0.94], ["Ce", 0.0043, 0.0, -0.775, 0.95], ["Ce", 0.0043, 0.5, -0.775, -0.95], ["Ce", 0.5043, 0.0, 0.775, 0.95], ["Ce", 0.5043, 0.5, 0.775, -0.95], ["Ce", 0.094, 0.25, 2.493, -0.94], ["Ce", 0.094, 0.75, 2.493, 0.94], ["O", 0.6651, 0.0, -1.394, -0.01], ["O", 0.6651, 0.5, -1.394, 0.01], ["O", 0.1651, 0.0, 1.394, -0.01], ["O", 0.1651, 0.5, 1.394, 0.01], ["S", 0.3047, 0.25, -0.612, -0.01], ["S", 0.3047, 0.75, -0.612, 0.01], ["S", 0.8047, 0.25, 0.612, 0.01], ["S", 0.8047, 0.75, 0.612, -0.01], ["Br", 0.4376, 0.0, -4.321, 0.0], ["Br", 0.4376, 0.5, -4.321, 0.0], ["Br", 0.9891, 0.25, -3.155, 0.0], ["Br", 0.9891, 0.75, -3.155, 0.0], ["Br", 0.4891, 0.25, 3.155, 0.0], ["Br", 0.4891, 0.75, 3.155, 0.0], ["Br", 0.9376, 0.0, 4.321, 0.0], ["Br", 0.9376, 0.5, 4.321, 0.0]], "relaxed_in": "r²SCAN+rVV10"}, "bulk_crystal": {"cell": {"a": 4.084, "b": 10.575, "c": 7.232}, "sites": [["Ce", "2a", 0, 0.0735, 0], ["Ce", "2b", 0.5, 0.2351, 0.4114], ["O", "2a", 0, 0.1326, 0.3409], ["S", "2b", 0.5, 0.057, 0.6998], ["Br", "2a", 0, 0.401, 0.5875], ["Br", "2b", 0.5, 0.2957, 0.0172]], "relaxed_in": "r²SCAN+rVV10", "starting_structure": "a calculated one from the Alexandria database"}}, "ground_state": {"method": "r²SCAN+rVV10", "program": "dft", "energy_above_hull_meV_per_atom": 80, "magnetic_order": "antiferromagnetic", "kind_of_order_is_decided_in_this_method": false}, "notes_on_the_results": {"notes": ["Those differ slightly, which adds to the error of any difference between the runs, and can by itself fail a check.", "The layer's gap comes out indirect, with its valence top at S and its conduction bottom at Γ, but by under 0.1 eV, too little for the method to settle.", "In HSE06, by the DFT code, at the same positions and without spin–orbit coupling, the layer's gap is 2.57 eV. The crystal's gap in HSE06 is 2.62 eV.", "The cell given is the layer's magnetic one, with 2 times the area of its chemical cell.", "The layer keeps about the crystal's gap, which suggests that its f electrons fill the same orbitals. If they don't, the exfoliation energy may be far off.", "The remaining notes are on the crystal's structure and ground state.", "One compound that might be among its lowest competing phases, Ce₁₀OS₁₄ (from the Materials Project, space group I4_1/acd, with 100 atoms in its primitive cell), went uncalculated, so the energy above the hull may be too low.", "The magnetic order is undecided, since the states that were compared may fill their orbitals differently."]}, "run_times": {"this_property": ["r²SCAN+rVV10 single point, 7 runs (24 atoms, spin-polarised): from 8.5 min (80 k-points) to 30 min (20 k-points, cell with vacuum) on 16 vCPUs, summing to 2.1 h.", "r²SCAN+rVV10 relaxation in a fixed cell, with its SCF unconverged, 8 runs (24 atoms, 20 k-points, spin-polarised, cell with vacuum): 9.0 to 39 min each on 16 vCPUs (Intel Xeon), summing to 2.1 h.", "r²SCAN+rVV10 relaxation in a fixed cell, 8 runs (24 atoms, 20 k-points, spin-polarised, cell with vacuum): from 9.3 min (3 steps) to 31 min (5 steps) on 32 vCPUs (Intel Xeon), summing to 2.9 h.", "r²SCAN+rVV10 single point (24 atoms, 80 k-points, spin-polarised): 50 s on 16 vCPUs (AMD EPYC).", "r²SCAN+rVV10 single point with band energies, 2 runs (24 atoms, 20 k-points, spin-polarised, cell with vacuum): 21 min (bands at 58 k-points) and 67 min (bands at 32 k-points) on 16 vCPUs (Intel Xeon).", "HSE06 single point with band energies, with its SCF unconverged, 4 runs (24 atoms, spin-polarised): from 68 s (4 k-points, bands at 2 k-points, cell with vacuum) to 1.9 min (18 k-points, bands at 1 k-point) on 32 vCPUs (AMD EPYC), summing to 6.0 min.", "PBEsol+U single point, with its SCF unconverged, 2 runs (24 atoms, 4 k-points, spin-polarised): 4.4 min and 7.5 min (cell with vacuum) on 4 vCPUs.", "PBEsol+U single point, with its SCF unconverged (24 atoms, 4 k-points, spin-polarised): 4.3 min on 16 vCPUs (Intel Xeon).", "PBEsol+U single point, 3 runs (24 atoms, 4 k-points, spin-polarised): from 48 s to 13 min (both of those: cell with vacuum) on 4 vCPUs, summing to 15 min.", "PBEsol+U single point (24 atoms, 4 k-points, spin-polarised): 6.0 min on 16 vCPUs (Intel Xeon).", "PBEsol+U search for the lowest filling of the orbitals, 2 runs (24 atoms, 4 k-points, spin-polarised, light settings): 5.0 min (cell with vacuum) and 16 min on 4 vCPUs.", "HSE06 single point with band energies, 2 runs (24 atoms, spin-polarised): 13 min (4 k-points, bands at 2 k-points, cell with vacuum) and 22 min (18 k-points, bands at 1 k-point) on 32 vCPUs (AMD EPYC).", "Together these used 212 vCPU-hours."]}}